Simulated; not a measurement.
{"material": "C2/c Cu₆Sn₅(100) on Pnma TiSi(110)", "family": "joints between two conductors", "design": {"substrate": "TiSi", "film": "Cu6Sn5", "fit": 1}, "method": "One abrupt interface between two stoichiometric slabs in vacuum, at 0 K, with the film strained to the substrate. Indices are on the axes of each space group's standard setting. Each crystal was relaxed beforehand in r²SCAN+rVV10 in VASP. The learned potential PET-MAD ranked its faces and endings, and with D3 chose the arrangement, and but for magnetic metals and some other magnets set the film's thinning and inner displacements and each slab's far face, which DFT holds as they are. r²SCAN+rVV10 in our DFT code (PAW, 480 eV, dipole correction) relaxed up to 6 Å on each side of the interface, and the same atoms of each slab alone, for up to three pairs of endings. The values are those of the pair with the highest work of separation less the cost of its two cuts, which is the potential's less what the bare slabs gain in DFT.", "check_against_measurements": {"summary": "The works were compared with published values for 30 pairs. The 6 pairs of solid elements, whose values rest on estimated surface energies, were 0.27 J/m² off (root mean square), but the 24 of a metal on a carbide, nitride or boride, mostly measured as liquid drops and then raised by 28% (the median by which the solid metals' calculated surface energies exceed their liquids' measured surface tensions), were 1.3 J/m² too high on average, and their differences hardly beat predicting none (1.15 against 1.26 J/m²). The work functions of 41 faces, nearly all of elements, were 0.31 eV off, and 0.11 eV too low on average. Works between other compounds, and the distance, are unchecked. About a fifth of the library was added after this comparison: most of its magnets, ordered alloys and semimetals, every crystal of over 24 atoms, and those with Pr, Nd or a noble gas.", "properties": {"work of separation": {"bar": "missed, with an error in a change of 1.18 J/m², against a bar of 0.45 and 1.44 for predicting no change", "least_change_taken_as_resolved": "1.45 J/m²"}, "contact potential": {"bar": "missed, with an error in a change of 0.41 eV, against a bar of 0.30 and 0.82 for predicting no change", "least_change_taken_as_resolved": "0.45 eV"}}}, "warnings": ["Nothing tests how far the two crystals would react in time, or whether this interface could be grown. Other faces, endings or oxygen contents can give very different values."], "substrate": {"formula": "TiSi", "space_group": "Pnma", "lattice_lengths_A": [6.5, 3.627, 4.988], "face": "(110)", "cells_in_the_ending": 1, "outer_planes_before_relaxing": "Si, Ti at 0.4 Å, Ti at 0.9 Å, Si₂ at 1.4 Å (the cut goes through a plane of Si₂, and leaves it partly filled, with Si)", "on_the_relaxed_bare_face": "each element's outermost atom lies at a depth of 0.0 Å for Si and 0.6 Å for Ti", "bare_work_function_eV": 4.38}, "film": {"formula": "Cu6Sn5", "space_group": "C2/c", "lattice_lengths_A": [10.944, 7.237, 9.824], "face": "(100)", "cells_in_the_ending": 1, "outer_planes_before_relaxing": "Cu₂Sn₂, Cu₂Sn₂ at 1.1 Å, Cu₂Sn₂ at 2.2 Å", "on_the_relaxed_bare_face": "each element's outermost atom lies at a depth of 0.0 Å for Sn and 0.1 Å for Cu", "note": "The lattice lengths are the unstrained crystal's, and the bare levels the strained film's.", "bare_work_function_eV": 4.55}, "fit": "1 cell of Cu₆Sn₅(100) on 2 of TiSi(110), with [010] along [1-10], in 74.3 Å² and 130 atoms; the film is strained by +2.9% and +1.6% in the plane and −1.6% along its normal", "values": {"work_of_separation_J_per_m2": 2.36, "shortest_distance_across_A": 2.31, "contact_potential_eV": 0.17}, "standard_errors": {"work_of_separation_J_per_m2": 0.09, "contact_potential_eV": 0.13, "shortest_distance_across_A": 0.01}, "definitions": {"work_of_separation_J_per_m2": "The energy to part the interface into two relaxed slabs, with the film still strained.", "shortest_distance_across_A": "The shortest distance between an atom of the substrate and one of the film.", "contact_potential_eV": "The film's work function less the substrate's, on the bare faces that join.", "standard_errors": "Rough allowances for tied endings, a field in a slab, charge in r²SCAN's bands or a semimetal's gap on the k-mesh. They aren't statistical, and leave out the method's own error."}, "search": ["the learned potential PET-MAD, with D3's dispersion, relaxed 96 placings of 6 pairs of endings, and has a work of separation of 2.62 J/m² for this one", "TiSi ends, before relaxing and in one cell of its face, in Si, Ti at 0.4 Å, Ti at 0.9 Å, Si₂ at 1.4 Å (the cut goes through a plane of Si₂, and leaves it partly filled, with Si)", "Cu₆Sn₅ ends, before relaxing and in one cell of its face, in Cu₂Sn₂, Cu₂Sn₂ at 1.1 Å, Cu₂Sn₂ at 2.2 Å"], "other_endings": ["in the same DFT with Cu₆Sn₅ ending in Cu₂Sn₂, Cu₄Sn₂ at 1.2 Å, Cu₂Sn₂ at 2.3 Å, which ranks 0.01 J/m² behind: contact potential +0.16 eV and work of separation 2.35 J/m², with a bare work function of 4.54 eV for Cu₆Sn₅ and Cu–Si nearest across (its joined cell's furthest atom, of Sn, moved 0.58 Å)", "in the same DFT with TiSi ending in Ti, Si₂ at 0.6 Å, Ti at 1.1 Å, Ti at 1.6 Å and Cu₆Sn₅ ending in Cu₂Sn₂, Cu₄Sn₂ at 1.2 Å, Cu₂Sn₂ at 2.3 Å, which ranks 0.12 J/m² behind: contact potential +0.43 eV and work of separation 2.18 J/m², with a bare work function of 4.11 eV for TiSi, a bare work function of 4.54 eV for Cu₆Sn₅ and Cu–Si nearest across (its joined cell's furthest atom, of Cu, moved 1.39 Å; less sure, for a rearranged joined cell and the start of a reaction or of mixing)", "another pair of endings ties with the first, in this ranking or in the potential's alone, so its values could have come first"], "bonding": "shortest distance across 2.31 Å (Cu–Si, the film's atom first); contacts within 1.17 times their covalent radii and 0.7 Å of both atoms' shortest: Cu–Si 5.4 per nm² at 2.31–2.40 Å, Sn–Si 5.4 per nm² at 2.70–2.83 Å, Sn–Ti 9.4 per nm² at 2.73–3.27 Å, Cu–Ti 9.4 per nm² at 2.73–3.05 Å", "structure": {"cell_A": [[0.0, 7.443, 0.0], [-9.976, 0.0, 0.0], [0.0, 0.0, 43.2]], "symbols": "Si Ti Ti Si Si Ti Ti Si Si Ti Ti Si Si Ti Ti Si Si Ti Ti Si Si Ti Ti Si Si Ti Ti Si Si Ti Ti Si Si Ti Ti Si Si Ti Ti Si Si Ti Ti Si Si Ti Ti Si Si Ti Ti Si Si Ti Ti Si Si Ti Ti Si Si Ti Ti Si Sn Sn Cu Cu Cu Cu Cu Cu Sn Sn Cu Cu Sn Sn Cu Cu Sn Sn Sn Sn Cu Cu Sn Sn Cu Cu Cu Cu Cu Cu Sn Sn Cu Cu Sn Sn Cu Cu Sn Sn Sn Sn Cu Cu Sn Sn Cu Cu Cu Cu Cu Cu Sn Sn Cu Cu Sn Sn Cu Cu Sn Sn Sn Sn Cu Cu", "substrate_atoms": 64, "positions_from_the_learned_potential_A": [[-3.15, 0.61, 7.52], [-0.64, 0.01, 8.14], [-4.39, 2.75, 8.64], [-1.85, 2.14, 8.72], [-4.36, 5.26, 8.99], [-1.9, 4.51, 9.65], [-3.14, 7.36, 10.05], [-0.72, 6.59, 10.47], [-3.17, 2.37, 10.77], [-0.63, 1.62, 11.15], [-4.34, 4.51, 11.59], [-1.76, 3.75, 12.05], [-4.26, 6.96, 12.32], [-1.86, 6.2, 12.74], [-3.13, 1.63, 13.19], [-0.72, 0.88, 13.61], [-3.22, 4.1, 13.89], [-0.64, 3.35, 14.3], [-4.36, 6.21, 14.76], [-1.78, 5.47, 15.19], [-4.25, 1.21, 15.47], [-1.84, 0.47, 15.92], [-3.14, 3.36, 16.35], [-0.7, 2.62, 16.69], [-3.23, 5.83, 17.03], [-0.66, 5.06, 17.46], [-4.35, 0.49, 17.93], [-1.8, 7.13, 18.49], [-4.36, 2.87, 18.77], [-1.93, 2.23, 18.8], [-3.23, 5.04, 19.39], [-0.78, 4.31, 19.92], [-8.14, 0.61, 7.52], [-5.63, 0.01, 8.14], [-9.37, 2.75, 8.64], [-6.84, 2.14, 8.72], [-9.34, 5.26, 8.99], [-6.88, 4.51, 9.65], [-8.12, 7.36, 10.05], [-5.71, 6.59, 10.47], [-8.16, 2.37, 10.77], [-5.62, 1.62, 11.15], [-9.33, 4.51, 11.59], [-6.74, 3.75, 12.05], [-9.25, 6.96, 12.32], [-6.85, 6.2, 12.74], [-8.12, 1.63, 13.19], [-5.71, 0.88, 13.61], [-8.2, 4.1, 13.89], [-5.63, 3.35, 14.3], [-9.34, 6.21, 14.76], [-6.77, 5.47, 15.19], [-9.24, 1.21, 15.46], [-6.84, 0.47, 15.91], [-8.11, 3.35, 16.31], [-5.67, 2.61, 16.73], [-8.23, 5.81, 17.05], [-5.65, 5.04, 17.44], [-9.34, 0.51, 17.91], [-6.86, 7.16, 18.44], [-9.3, 2.96, 18.58], [-6.91, 2.24, 18.84], [-8.21, 5.05, 19.48], [-5.75, 4.38, 19.95], [-0.85, 6.69, 35.68], [-5.84, 1.38, 35.68], [-8.18, 0.23, 35.33], [-3.19, 0.39, 35.33], [-6.29, 3.89, 34.46], [-1.3, 4.17, 34.46], [-3.95, 2.76, 34.46], [-8.94, 5.31, 34.45], [-3.84, 5.39, 34.62], [-8.83, 2.68, 34.62], [-4.57, 0.46, 33.36], [-9.56, 0.15, 33.36], [-1.76, 1.65, 33.51], [-6.75, 6.42, 33.51], [-7.84, 4.02, 32.46], [-2.85, 4.04, 32.46], [-5.39, 2.77, 32.2], [-0.4, 5.29, 32.2], [-8.33, 1.52, 31.52], [-3.34, 6.54, 31.52], [-5.92, 0.28, 31.26], [-0.93, 0.34, 31.27], [-1.83, 2.81, 30.35], [-6.81, 5.26, 30.36], [-9.14, 3.85, 30.29], [-4.16, 4.21, 30.29], [-7.29, 0.31, 29.22], [-2.3, 0.31, 29.22], [-4.79, 6.54, 29.21], [-9.78, 1.52, 29.22], [-4.79, 1.78, 29.22], [-9.79, 6.29, 29.22], [-5.44, 4.2, 28.14], [-0.44, 3.85, 28.14], [-2.77, 5.26, 28.08], [-7.77, 2.81, 28.08], [-8.69, 0.29, 27.15], [-3.7, 0.34, 27.15], [-6.24, 6.58, 26.93], [-1.24, 1.48, 26.93], [-9.17, 5.21, 26.17], [-4.19, 2.86, 26.18], [-6.71, 4.06, 25.95], [-1.73, 4.0, 25.96], [-2.7, 6.53, 25.07], [-7.66, 1.54, 25.05], [-9.94, 0.14, 24.97], [-5.01, 0.52, 24.97], [-8.12, 4.04, 23.9], [-3.19, 4.01, 23.96], [-5.68, 2.85, 23.86], [-0.63, 5.27, 23.97], [-5.69, 5.53, 23.92], [-0.64, 2.59, 23.91], [-6.34, 0.48, 22.86], [-1.38, 0.2, 22.97], [-3.65, 1.58, 22.73], [-8.64, 6.5, 22.66], [-9.56, 4.1, 21.9], [-4.52, 4.08, 21.9], [-7.25, 2.81, 21.65], [-2.21, 5.38, 21.92], [-0.26, 1.38, 20.87], [-5.22, 7.08, 20.65], [-7.83, 0.33, 20.55], [-2.68, 0.24, 20.62]], "relaxed_positions_A": [[-3.15, 0.61, 7.52], [-0.64, 0.01, 8.14], [-4.39, 2.75, 8.64], [-1.85, 2.14, 8.72], [-4.36, 5.26, 8.99], [-1.9, 4.51, 9.65], [-3.14, 7.36, 10.05], [-0.72, 6.59, 10.47], [-3.17, 2.37, 10.77], [-0.63, 1.62, 11.15], [-4.34, 4.51, 11.59], [-1.76, 3.75, 12.05], [-4.26, 6.96, 12.32], [-1.86, 6.2, 12.74], [-3.13, 1.63, 13.19], [-0.72, 0.88, 13.61], [-3.22, 4.1, 13.89], [-0.64, 3.35, 14.3], [-4.35, 6.23, 14.79], [-1.78, 5.48, 15.2], [-4.26, 1.25, 15.47], [-1.84, 0.49, 15.93], [-3.13, 3.39, 16.37], [-0.69, 2.64, 16.72], [-3.21, 5.87, 17.06], [-0.64, 5.1, 17.48], [-4.34, 0.53, 17.95], [-1.77, 7.18, 18.5], [-4.34, 2.92, 18.79], [-1.92, 2.28, 18.86], [-3.22, 5.1, 19.44], [-0.76, 4.37, 19.95], [-8.14, 0.61, 7.52], [-5.63, 0.01, 8.14], [-9.37, 2.75, 8.64], [-6.84, 2.14, 8.72], [-9.34, 5.26, 8.99], [-6.88, 4.51, 9.65], [-8.12, 7.36, 10.05], [-5.71, 6.59, 10.47], [-8.16, 2.37, 10.77], [-5.62, 1.62, 11.15], [-9.33, 4.51, 11.59], [-6.74, 3.75, 12.05], [-9.25, 6.96, 12.32], [-6.85, 6.2, 12.74], [-8.12, 1.63, 13.19], [-5.71, 0.88, 13.61], [-8.2, 4.1, 13.89], [-5.63, 3.35, 14.3], [-9.34, 6.23, 14.78], [-6.77, 5.48, 15.21], [-9.25, 1.25, 15.46], [-6.84, 0.5, 15.92], [-8.1, 3.39, 16.33], [-5.67, 2.64, 16.76], [-8.22, 5.85, 17.08], [-5.64, 5.1, 17.49], [-9.32, 0.57, 17.92], [-6.85, 7.21, 18.45], [-9.3, 3.01, 18.61], [-6.9, 2.27, 18.88], [-8.2, 5.11, 19.52], [-5.75, 4.4, 19.99], [-0.84, 6.68, 35.69], [-5.83, 1.38, 35.69], [-8.17, 0.23, 35.34], [-3.18, 0.38, 35.34], [-6.28, 3.89, 34.47], [-1.29, 4.16, 34.47], [-3.94, 2.75, 34.47], [-8.94, 5.3, 34.46], [-3.83, 5.38, 34.63], [-8.82, 2.67, 34.63], [-4.57, 0.45, 33.37], [-9.55, 0.15, 33.37], [-1.75, 1.64, 33.52], [-6.74, 6.41, 33.52], [-7.83, 4.01, 32.47], [-2.84, 4.03, 32.47], [-5.38, 2.77, 32.21], [-0.39, 5.28, 32.21], [-8.32, 1.52, 31.53], [-3.33, 6.53, 31.53], [-5.91, 0.27, 31.27], [-0.92, 0.33, 31.28], [-1.82, 2.8, 30.36], [-6.8, 5.25, 30.37], [-9.13, 3.85, 30.3], [-4.15, 4.2, 30.31], [-7.28, 0.3, 29.23], [-2.29, 0.3, 29.23], [-4.79, 6.53, 29.22], [-9.77, 1.51, 29.23], [-4.78, 1.77, 29.23], [-9.78, 6.28, 29.23], [-5.43, 4.2, 28.15], [-0.43, 3.85, 28.15], [-2.76, 5.25, 28.09], [-7.76, 2.8, 28.09], [-8.68, 0.28, 27.16], [-3.69, 0.33, 27.16], [-6.23, 6.57, 26.95], [-1.23, 1.48, 26.94], [-9.16, 5.2, 26.19], [-4.18, 2.85, 26.19], [-6.71, 4.05, 25.97], [-1.72, 4.0, 25.97], [-2.72, 6.5, 25.09], [-7.66, 1.54, 25.06], [-9.93, 0.13, 24.99], [-4.99, 0.54, 25.0], [-8.13, 4.02, 23.92], [-3.21, 4.02, 23.99], [-5.69, 2.84, 23.86], [-0.62, 5.28, 23.99], [-5.68, 5.54, 23.95], [-0.65, 2.58, 23.94], [-6.35, 0.48, 22.88], [-1.4, 0.2, 23.0], [-3.65, 1.57, 22.75], [-8.64, 6.52, 22.69], [-9.55, 4.15, 21.91], [-4.5, 4.02, 21.9], [-7.26, 2.83, 21.66], [-2.23, 5.39, 21.96], [-0.24, 1.38, 20.9], [-5.22, 7.1, 20.65], [-7.83, 0.34, 20.57], [-2.69, 0.24, 20.62]], "largest_force_eV_per_A": 0.013}, "run_times": ["structure search with the learned potential PET-MAD and D3 (130 atoms): 355 s on 16 vCPUs (AMD EPYC).", "r²SCAN+rVV10 relaxation of a slab in our DFT code, 7 runs (64 to 130 atoms): 71 to 606 s each on 16 vCPUs (AMD EPYC, Intel Xeon).", "r²SCAN+rVV10 single point of a slab in our DFT code, 7 runs (64 to 130 atoms): 30 to 303 s each on 16 vCPUs (AMD EPYC, Intel Xeon)."]}